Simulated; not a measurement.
{"formula": "NaLiCoO3", "space_group": "C2/c", "property": "band gap", "method": {"name": "HSE06, without phonons or spin–orbit coupling", "program": "dft", "known_error": "In our tests on 44 magnetic insulators of 3d metals, HSE06 missed the measured gap, mostly an edge of absorption, by 0.7 eV on average, and was usually too wide."}, "notes": ["HSE06's band edges were sought on its k-mesh, at points where the ground state's bands lie at or near their edges, and where its own levels pointed to a narrower gap. So a place that symmetry doesn't fix is usually taken from those bands, and is only rough.", "Coordinates of k are in the reciprocal axes of the conventional cell.", "The remaining notes are on the crystal's structure and ground state.", "r²SCAN+U can choose the wrong magnetic order, or give one to a crystal that really has none."], "values": {"band_gap_eV": 2.27, "gap_type": "indirect", "valence_top_at": "near k = (0.36, 1, −0.37)", "conduction_bottom_at": "near k = (0.4, 0, −0.41)", "least_direct_gap_eV": 2.34, "least_direct_gap_at": "zone-boundary point k = (0.5, 0.5, −0.5)", "sizes_of_the_largest_moments_within_atomic_spheres_μB": {"Co": 2.14, "O": 0.35}}, "structure": {"cell": {"a": 5.07, "b": 9.99, "c": 5.005, "beta": 101.82}, "sites": [["Na", "4e", 0, 0.2455, 0.25], ["Li", "4e", 0, 0.9319, 0.25], ["Co", "4e", 0, 0.5659, 0.25], ["O", "4e", 0, 0.7375, 0.25], ["O", "8f", 0.2307, 0.454, 0.5075]], "relaxed_in": "r²SCAN+U (U = 2.3 eV on Co)", "starting_structure": "a calculated one from the Alexandria database"}, "ground_state": {"method": "r²SCAN+U", "program": "dft", "energy_above_hull_meV_per_atom": 68, "band_gap_eV": 0.98, "magnetic_order": "antiferromagnetic"}, "run_times": {"this_property": ["HSE06 single point with band energies (12 atoms, 4×4×4 k-mesh, bands at 3 k-points, spin-polarised): 57 s on 16 vCPUs (Intel Xeon)."]}}